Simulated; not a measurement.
{"formula": "CsKPdH2", "space_group": "I4mm", "property": "orbital make-up of the electronic states", "method": {"name": "r²SCAN, with Löwdin's projections of the states", "program": "our DFT code", "known_error": "In our tests on 61 crystals, our DFT code and VASP agreed within 0.05 eV on a centre and 1 point on a share nine times in ten, but another choice of orbitals often changes a share by 10 to 60% of itself, and typically moves a centre by 0.1 eV, or by 0.3 for an early metal's d and 0.7 for a metal's p."}, "notes": ["Our DFT code projects the states on free atoms' orbitals, made orthogonal by Löwdin's method, and our own script averages over energy, so counts and shares are approximate.", "A shell's centre is the mean energy of the middle 80% of its filled states, over all its element's atoms, and its marks are the means around their 10% and 90% points. Its count includes its share of the bonds, so a formally empty shell has one too.", "Energies are from the valence-band top, and states are counted down to −12 eV, or −17 for Cs 5p and K 3p. A shell may have gaps between its marks, so its centre is a mean and needn't be a level. Weight in a distant band can pull a mark far out, and the centre too.", "The shares of the highest filled and the lowest empty state are means over any states that are degenerate with them. Those within 0.3 eV can differ, since a flatter band nearby can outweigh that state.", "The empty d shell of Cs isn't projected on, so the other atoms' shares take in part of that weight.", "These states are calculated without spin–orbit coupling, which would split Cs 5p.", "The remaining notes are on the crystal's structure and ground state.", "The gap in r²SCAN is typically 20 to 30% too narrow, by our tests."], "caution": "Some of these results are doubtful; see the notes after them.", "structure": {"cell": {"a": 4.3, "c": 13.319}, "sites": [["Cs", "2a", 0, 0, 0], ["K", "2a", 0, 0, 0.2632], ["Pd", "2a", 0, 0, 0.6476], ["H", "2a", 0, 0, 0.5196], ["H", "2a", 0, 0, 0.7731]], "relaxed_in": "r²SCAN", "starting_structure": "a calculated one from the Open Quantum Materials Database"}, "values": {"filled_shells": {"Cs 5p": {"electrons_per_atom": 6.0, "centre_eV": -9.18, "lower_mark_eV": -9.4, "upper_mark_eV": -8.7}, "K 3p": {"electrons_per_atom": 6.0, "centre_eV": -14.71, "lower_mark_eV": -14.9, "upper_mark_eV": -14.6}, "Pd 4d": {"electrons_per_atom": 9.6, "centre_eV": -1.1, "lower_mark_eV": -2.6, "upper_mark_eV": -0.7}, "H 1s": {"electrons_per_atom": 1.4, "centre_eV": -3.01, "lower_mark_eV": -4.8, "upper_mark_eV": -1.8}}, "shares_within_0.3_eV_of_the_valence_band_top_percent": {"Pd 4d": 55, "H 1s": 9, "the rest": 36}, "shares_within_0.3_eV_of_the_conduction_band_bottom_percent": {"Pd 4d": 2, "H 1s": 2, "the rest": 96}, "shares_of_the_highest_filled_state_percent": {"Pd 4d": 54, "H 1s": 13, "the rest": 32}, "shares_of_the_lowest_empty_state_percent": {"Pd 4d": 1, "the rest": 98}}, "ground_state": {"method": "r²SCAN", "program": "our DFT code", "energy_above_hull_meV_per_atom": 28, "magnetic_order": "none"}, "notes_on_the_results": {"notes": ["The highest energy at which Cs 5p holds most of the states is −8.77 eV, and the next band begins 3.75 eV above that. The highest energy at which K 3p holds most of the states is −14.57 eV, and the next band begins 4.95 eV above that.", "The rest of the states lies in shells that aren't named, such as most elements' outer s, or in no orbital, as between the atoms. At the conduction-band bottom it is so large that the named shells are a poor description. Most metals' empty p shells aren't projected on, so their neighbours' counts and shares take in part of that weight."]}, "run_times": {"this_property": ["Our DFT code, r²SCAN single point with density of states (5 atoms, 6×6×6 k-mesh, 14×14×14 k-mesh for the density of states): 41 s on 4 vCPUs (Intel Xeon)."]}}